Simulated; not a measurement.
{"formula": "C18H12Br2S4", "space_group": "P2_1/c", "property": "electric field gradients and quadrupole couplings", "method": {"name": "r²SCAN+rVV10", "program": "dft", "known_error": "In our tests on 74 crystals, 83 quadrupole couplings of various elements lay typically 10% from the measured ones, and within 25% four times in five, though small ones can be far off."}, "notes": ["The gradients are for atoms at rest. Vzz is the tensor's principal value of largest size. A coupling is the size of eQVzz/h, for the isotope's tabulated quadrupole moment Q (Stone, IAEA, INDC(NDS)-0833, 2021). A site's number counts its element's sites in the structure's order.", "Our tests had no ²H. Where water or a CH₃, NH₃ or NH₄ group turns, a measured coupling is an average, and can be far smaller."], "caution": "Some of these results are doubtful; see the notes after them.", "structure": {"cell": {"a": 7.017, "b": 10.275, "c": 13.036, "beta": 107.88}, "sites": [["C", "4e", 0.0381, 0.0548, 0.4785], ["C", "4e", 0.0614, 0.2401, 0.3803], ["C", "4e", 0.0632, 0.6432, 0.099], ["C", "4e", 0.2603, 0.2278, 0.4415], ["C", "4e", 0.2654, 0.5905, 0.5294], ["C", "4e", 0.3083, 0.7415, 0.3832], ["C", "4e", 0.3618, 0.544, 0.6299], ["C", "4e", 0.3848, 0.6773, 0.4909], ["C", "4e", 0.4263, 0.194, 0.936], ["H", "4e", 0.0083, 0.1807, 0.8239], ["H", "4e", 0.1134, 0.5655, 0.4835], ["H", "4e", 0.1771, 0.6894, 0.3335], ["H", "4e", 0.2235, 0.6391, 0.138], ["H", "4e", 0.2639, 0.6575, 0.8903], ["H", "4e", 0.4207, 0.743, 0.3407], ["S", "4e", 0.2905, 0.0931, 0.5253], ["S", "4e", 0.3994, 0.1035, 0.8196], ["Br", "4e", 0.2588, 0.0675, 0.2136]], "relaxed_in": "r²SCAN+rVV10", "starting_structure": "a measured one from the Crystallography Open Database"}, "values": {"sites": {"C1": {"Vzz_1e21_V_per_m2": -1.91, "asymmetry": 0.53}, "C2": {"Vzz_1e21_V_per_m2": 1.75, "asymmetry": 0.26}, "C3": {"Vzz_1e21_V_per_m2": 1.83, "asymmetry": 0.22}, "C4": {"Vzz_1e21_V_per_m2": -1.98, "asymmetry": 0.5}, "C5": {"Vzz_1e21_V_per_m2": 1.7, "asymmetry": 0.22}, "C6": {"Vzz_1e21_V_per_m2": 0.92, "asymmetry": 0.31}, "C7": {"Vzz_1e21_V_per_m2": 2.97, "asymmetry": 0.11}, "C8": {"Vzz_1e21_V_per_m2": 1.86, "asymmetry": 0.13}, "C9": {"Vzz_1e21_V_per_m2": 1.85, "asymmetry": 0.82}, "H1": {"Vzz_1e21_V_per_m2": 2.89, "asymmetry": 0.08, "isotope": "2H", "quadrupole_coupling_size_MHz": 0.2, "highest_NQR_line_MHz": 0.154}, "H2": {"Vzz_1e21_V_per_m2": 2.94, "asymmetry": 0.08, "isotope": "2H", "quadrupole_coupling_size_MHz": 0.203, "highest_NQR_line_MHz": 0.156}, "H3": {"Vzz_1e21_V_per_m2": 2.81, "asymmetry": 0.05, "isotope": "2H", "quadrupole_coupling_size_MHz": 0.194, "highest_NQR_line_MHz": 0.148}, "H4": {"Vzz_1e21_V_per_m2": 2.9, "asymmetry": 0.08, "isotope": "2H", "quadrupole_coupling_size_MHz": 0.2, "highest_NQR_line_MHz": 0.154}, "H5": {"Vzz_1e21_V_per_m2": 2.73, "asymmetry": 0.03, "isotope": "2H", "quadrupole_coupling_size_MHz": 0.189, "highest_NQR_line_MHz": 0.143}, "H6": {"Vzz_1e21_V_per_m2": 2.74, "asymmetry": 0.03, "isotope": "2H", "quadrupole_coupling_size_MHz": 0.189, "highest_NQR_line_MHz": 0.143}, "S1": {"Vzz_1e21_V_per_m2": 17.5, "asymmetry": 0.69, "isotope": "33S", "quadrupole_coupling_size_MHz": 29.3, "highest_NQR_line_MHz": 15.8}, "S2": {"Vzz_1e21_V_per_m2": 17.9, "asymmetry": 0.72, "isotope": "33S", "quadrupole_coupling_size_MHz": 30.0, "highest_NQR_line_MHz": 16.2}, "Br": {"Vzz_1e21_V_per_m2": 78.6, "asymmetry": 0.04, "Vzz_axis": "towards a neighbouring C", "isotope": "79Br", "quadrupole_coupling_size_MHz": 586, "highest_NQR_line_MHz": 293}}}, "ground_state": {"method": "r²SCAN+rVV10", "program": "dft", "energy_above_hull_meV_per_atom": 194, "magnetic_order": "none"}, "notes_on_the_results": {"notes": ["Among the atoms of Br, Vzz lies along 2 different directions.", "By Löwdin's projections, Br's p orbital along the axis of Vzz holds 1.16 electrons, and the two across it 1.93 each on average. These counts move charge from anions to cations, so they compare only between sites with like neighbours, and to about 0.03 electron. In our tests such counts followed large changes of a gradient, but not always those of about 10%.", "Where the asymmetry is near 1, Vzz's sign and axis say little.", "The remaining notes are on the crystal's structure and ground state.", "Its volume ends 5% smaller than in the measured structure from which it began. The calculation leaves out thermal and zero-point expansion.", "In our tests on crystals of molecules, so narrow a gap in r²SCAN+rVV10 was typically 25 to 40% narrower than HSE06's, which may itself be too narrow."]}, "run_times": {"this_property": ["r²SCAN+rVV10 single point with electric field gradients (72 atoms, 54 k-points): 22 s on 16 vCPUs (AMD EPYC).", "r²SCAN+rVV10 single point (72 atoms, 54 k-points): 74 s on 16 vCPUs (Intel Xeon).", "Together these used 26 vCPU-minutes."]}}